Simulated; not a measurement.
{"formula": "SrLaRu2O6", "space_group": "Pmn2_1", "property": "electric field gradients and quadrupole couplings", "method": {"name": "r²SCAN", "program": "dft", "known_error": "In our tests on 74 crystals, none a known magnet or with a U, 83 quadrupole couplings lay typically 10% from the measured ones, but small ones can be far off, and in four salts with nearly degenerate d orbitals Fe's Mössbauer splittings were mostly 1.6 to 3 times too large."}, "notes": ["The gradients are for atoms at rest. Vzz is the tensor's principal value of largest size. A coupling is the size of eQVzz/h, for the isotope's tabulated quadrupole moment Q (Stone, IAEA, INDC(NDS)-0833, 2021). A site's number counts its element's sites in the structure's order.", "The gradients are those of the magnetic state, whose order, uneven filling of the orbitals or slight distortion can give a site a gradient or an asymmetry that the structure's symmetry forbids. Where it makes a site's atoms differ, the largest is given. An NQR line leaves out the hyperfine field of that order, which would split it.", "The remaining notes are on the crystal's structure and ground state.", "Without a U, r²SCAN can turn an insulating oxide or halide with moments into a metal.", "r²SCAN can give a metal moments that are too large, or that the real one lacks, and can choose the wrong order."], "caution": "Some of these results are doubtful; see the notes after them.", "values": {"sites": {"Sr": {"Vzz_1e21_V_per_m2": -4.32, "asymmetry": 0.9, "isotope": "87Sr", "quadrupole_coupling_size_MHz": 31.8, "highest_NQR_line_MHz": 4.94}, "La": {"Vzz_1e21_V_per_m2": -9.77, "asymmetry": 0.76, "Vzz_axis": "at 46° to its shortest bond (to O)", "isotope": "139La", "quadrupole_coupling_size_MHz": 48.7, "highest_NQR_line_MHz": 9.78}, "Ru": {"Vzz_1e21_V_per_m2": -2.23, "asymmetry": 0.97, "isotope": "101Ru", "quadrupole_coupling_size_MHz": 24.8, "highest_NQR_line_MHz": 6.59}, "O1": {"Vzz_1e21_V_per_m2": 9.02, "asymmetry": 0.22, "isotope": "17O", "quadrupole_coupling_size_MHz": 5.58, "highest_NQR_line_MHz": 1.66}, "O2": {"Vzz_1e21_V_per_m2": 8.88, "asymmetry": 0.24, "isotope": "17O", "quadrupole_coupling_size_MHz": 5.5, "highest_NQR_line_MHz": 1.63}, "O3": {"Vzz_1e21_V_per_m2": 9.0, "asymmetry": 0.15, "isotope": "17O", "quadrupole_coupling_size_MHz": 5.57, "highest_NQR_line_MHz": 1.66}, "O4": {"Vzz_1e21_V_per_m2": 9.22, "asymmetry": 0.25, "isotope": "17O", "quadrupole_coupling_size_MHz": 5.71, "highest_NQR_line_MHz": 1.69}}}, "structure": {"cell": {"a": 7.869, "b": 5.615, "c": 5.569}, "sites": [["Sr", "2a", 0, 0.2103, 0], ["La", "2a", 0, 0.7078, 0.4828], ["Ru", "4b", 0.2494, 0.2493, 0.4931], ["O", "2a", 0, 0.2633, 0.5635], ["O", "2a", 0, 0.7579, 0.9091], ["O", "4b", 0.2098, 0.9571, 0.287], ["O", "4b", 0.2119, 0.4638, 0.2056]], "relaxed_in": "r²SCAN", "starting_structure": "a calculated one from the Materials Project"}, "ground_state": {"method": "r²SCAN", "program": "dft", "energy_above_hull_meV_per_atom": 16, "magnetic_order": "ferromagnetic"}, "notes_on_the_results": {"notes": ["At Sr, Ru, O1, O2, O3 and O4, a coarser mesh of k-points may change the gradient by up to a quarter, or by 0.04 × 10²¹ V/m² where it is small.", "Where the asymmetry is near 1, Vzz's sign and axis say little.", "The remaining notes are on the crystal's structure and ground state.", "The ground state leaves out spin–orbit coupling, which is strong on Ru, and can change or remove the moments, and with them the order and any gap."]}, "run_times": {"this_property": ["r²SCAN single point with electric field gradients, 2 runs (20 atoms, spin-polarised): 66 s (350 k-points) and 2.0 min (768 k-points) on 16 vCPUs (AMD EPYC)."]}}